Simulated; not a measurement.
{"formula": "C6H9ClINO", "space_group": "P2_1/c", "property": "Bader charges", "method": {"name": "r²SCAN+rVV10, with Bader's analysis of the density", "program": "our DFT code", "known_error": "In our tests on over 100 crystals, our DFT code's and VASP's mean charges of an element differed by 0.01 e in the median, and by about 0.3 e at most, in perchlorates, where our DFT code's match a calculation with all the electrons."}, "notes": ["Sites are numbered by element in the order of the structure's list, and are given only where an element's atoms differ by 0.05 e or more.", "A Bader charge is not an oxidation state: in a salt it's usually smaller, and in an alloy it also counts how the atoms share the space.", "Our own script averages the atoms' charges, and gives any maximum of the density on a bond between two like atoms of a non-metal or metalloid to those atoms.", "The values leave out spin–orbit coupling.", "The remaining notes are on the crystal's structure and ground state.", "In a crystal of molecules, the gap in r²SCAN+rVV10 was typically 35 to 45% narrower than by G₀W₀ in our tests."], "structure": {"cell": {"a": 7.452, "b": 6.605, "c": 18.578, "beta": 110.53}, "sites": [["C", "4e", 0.1239, 0.2063, 0.4761], ["C", "4e", 0.1251, 0.0555, 0.4242], ["C", "4e", 0.2338, 0.1844, 0.5532], ["C", "4e", 0.2354, 0.6181, 0.9489], ["C", "4e", 0.3425, 0.0103, 0.5783], ["C", "4e", 0.3435, 0.6411, 0.0265], ["H", "4e", 0.0348, 0.1613, 0.9553], ["H", "4e", 0.0638, 0.0417, 0.6829], ["H", "4e", 0.0946, 0.7005, 0.1627], ["H", "4e", 0.0966, 0.1337, 0.3131], ["H", "4e", 0.2348, 0.1967, 0.0935], ["H", "4e", 0.26, 0.5042, 0.702], ["H", "4e", 0.3935, 0.6654, 0.6881], ["H", "4e", 0.4294, -0.0073, 0.6385], ["H", "4e", 0.4296, 0.776, 0.0464], ["O", "4e", 0.2597, 0.6228, 0.6704], ["N", "4e", 0.0098, 0.0868, 0.3436], ["I", "4e", 0.2466, 0.6522, 0.372], ["Cl", "4e", 0.2914, 0.229, 0.7664]], "relaxed_in": "r²SCAN+rVV10", "starting_structure": "a measured one from the Crystallography Open Database"}, "values": {"mean_charges_e": {"C": 0.0, "H": 0.34, "O": -1.24, "N": -1.22, "I": 0.15, "Cl": -0.75}, "charges_of_unlike_sites_e": {"C1": 0.0, "C2": 0.29, "C3": -0.02, "C4": -0.24, "C5": -0.03, "C6": 0.01, "H1": 0.08, "H2": 0.48, "H3": 0.54, "H4": 0.49, "H5": 0.09, "H6": 0.6, "H7": 0.6, "H8": 0.08, "H9": 0.08}, "mean_basin_volumes_Å3": {"C": 10.5, "H": 4.3, "O": 20.2, "N": 13.1, "I": 44.6, "Cl": 33.6}}, "ground_state": {"method": "r²SCAN+rVV10", "program": "our DFT code", "energy_above_hull_meV_per_atom": 158, "magnetic_order": "none"}, "run_times": {"this_property": ["Our DFT code, r²SCAN+rVV10 single point with Bader charges (76 atoms, 50 k-points): 29 s on 16 vCPUs (Intel Xeon)."]}}